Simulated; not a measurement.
{"material": "Ba₀.₅Sr₀.₅ZrO₃/YLuO₃ on YLuO₃(001)", "family": "junctions of perovskite oxides", "design": {"substrate": "YLuO3", "face": "001", "first": "Ba0.5Sr0.5ZrO3", "second": "YLuO3"}, "junction": "Ba₀.₅Sr₀.₅ZrO₃/YLuO₃ on YLuO₃(001)", "structure": "perovskite", "substrate": "YLuO₃", "face": "(001)", "method": {"program": "dft", "version": "0.2.0 for most permittivities and relaxations of superlattices", "settings": "PAW at 520 eV. Each layer is relaxed in r²SCAN as a strained bulk crystal. Its band edges are those of a dielectric-dependent hybrid, which is PBE0 with its share of exact exchange set once to the inverse of the layer's electronic permittivity in r²SCAN. r²SCAN adds the shifts from a finer k-mesh and from spin–orbit coupling. The potentials at the atoms of an r²SCAN superlattice line up the two layers, whose middles are held while the interfaces relax, and the barriers are the mean of its two interfaces'."}, "check_against_measurements": {"summary": "The barrier for holes was compared with five measured junctions (Schafranek et al., 2011; Treske et al., 2015; Baniecki et al., 2017; Kim et al., 2019; Hoffmann et al., 2026), which are too few for a verdict. Two of the five are photoemission values that their authors think 0.3 and 0.4 eV too small, and two more junctions were left out since laboratories disagree. Its mean error was 0.58 eV in a value, more than the measured values' mean size of 0.34 eV, and 0.43 eV in a change between two junctions, which beats predicting no change (0.73 eV) only through one of the five. Two barriers calculated as 1.1 eV were measured as 0.16 and 0.30 eV, and one calculated as −0.54 eV as 0.15 eV. HSE06, which hadn't been chosen beforehand, did better on the same five, with 0.37 eV in a value and 0.16 eV in a change. The barrier for electrons did worse than predicting no change, with a mean error of 1.2 eV on six junctions, whose values were derived from valence offsets and gaps, or from tunnelling fits that their authors call underestimates (Kim et al., 2017 and 2019; Cho et al., 2021). Alloys and the gaps are unchecked.", "properties": {"barrier for holes": {"bar": "missed, with too few cases, an error in a change of 0.43 eV, against a bar of 0.35 and 0.73 for predicting no change, and an error in a value of 0.58 eV, against a bar of 0.17", "least_change_taken_as_resolved": "0.75 eV"}}, "failed": {"barrier for electrons": "an error in a change of 0.83 eV, against a bar of 0.13 and 0.27 for predicting no change"}}, "warnings": "An alloy is one small ordered cell, the interfaces are undoped, and the atoms don't vibrate. Whether a layer could be grown, or would relax its strain, separate or take another structure, is untested. Each bulk layer keeps a centre of inversion, so a ferroelectric is calculated unpolarised. The superlattice's free planes can polarise. In five junctions with a titanate, barring their moves in the plane changed the r²SCAN line-up by up to 0.05 eV. Relaxed in the DFT code's r²SCAN, eleven alloys' lattice constants lay from 0.1% below to 0.8% above the interpolated ones, so an alloy's strains can be out by that much. Two B cations in equal amounts are in rock-salt order, whose gap may be far from a random alloy's. The layers share an AO plane at one interface and a BO₂ plane at the other, and the barriers are the mean of the two. Those planes leave no charge even where the cations' valences differ, so any electron gas is left out.", "definitions": "The barrier for electrons is the second layer's conduction edge less the first's, and that for holes is the first's valence edge less the second's. Of the four methods, the last is the result, and the only one that the check against measurements speaks of. The substrate only sets the lattice in the plane. Strain is positive under tension, against a lattice that in an alloy is interpolated linearly between calculated ones.", "barriers_from_the_first_layer_into_the_second_eV": {"r²SCAN": {"electrons": 1.796, "holes": -1.108}, "HSE06": {"electrons": 1.697, "holes": -0.861}, "dielectric-dependent hybrid": {"electrons": 1.718, "holes": -0.792}, "that hybrid with spin–orbit coupling": {"electrons": 1.741, "holes": -0.958}}, "calculated_alignment": "staggered (type II)", "layers": [{"material": "Ba₀.₅Sr₀.₅ZrO₃", "is_an_ordered_model_of_an_alloy": true, "strains_along_the_cell_vectors_in_the_plane_percent": [-2.14, -2.14], "principal_strains_in_the_plane_percent": [-2.14, -2.14], "strain_along_the_growth_percent": 2.1, "mean_bonds_A": {"Zr–O": 2.09}, "mean_B_O_B_angles_degrees": {"in the plane": 157.9, "across the plane": 180.0}, "electronic_permittivity_r2scan": 4.39, "share_of_exact_exchange": 0.228, "orbitals_of_the_edges_r2scan": {"valence": {"O 2p": 0.979, "Ba 5p": 0.01}, "conduction": {"O 2p": 0.025, "Zr 4d": 0.974}}, "gap_eV": {"r²SCAN": 4.067, "HSE06": 5.042, "dielectric-dependent hybrid": 5.598, "that hybrid with spin–orbit coupling": 5.574}, "structure_before_relaxing_A": {"symbols": ["O", "O", "O", "O", "O", "O", "O", "O", "O", "O", "O", "O", "Zr", "Zr", "Zr", "Zr", "Ba", "Sr", "Ba", "Sr"], "cell": [[5.754, 0.0, 0.0], [0.0, 5.754, 0.0], [0.0, 0.0, 8.423775]], "positions": [[1.29465, 1.58235, -0.210609], [4.17165, 1.29465, 0.210609], [1.58235, 4.45935, -0.210609], [4.45935, 4.17165, 0.210609], [0.28768, 0.0, 2.105944], [2.58932, 2.877, 2.105944], [1.58235, 1.29465, 4.422496], [4.45935, 1.58235, 4.001278], [1.29465, 4.17165, 4.422496], [4.17165, 4.45935, 4.001278], [-0.28768, 0.0, 6.317831], [3.16468, 2.877, 6.317831], [0.0, 0.0, 0.0], [2.877, 2.877, 0.0], [0.0, 0.0, 4.211887], [2.877, 2.877, 4.211887], [2.877, 0.0, 2.105944], [0.0, 2.877, 2.105944], [2.877, 0.0, 6.317831], [0.0, 2.877, 6.317831]]}, "structure_after_relaxing_A": {"symbols": ["O", "O", "O", "O", "O", "O", "O", "O", "O", "O", "O", "O", "Zr", "Zr", "Zr", "Zr", "Ba", "Sr", "Ba", "Sr"], "cell": [[5.754, 0.0, 0.0], [0.0, 5.754, 0.0], [0.0, 4.5e-05, 8.489249]], "positions": [[1.137521, 1.739524, 8.489431], [4.05352, 1.176521, -0.000139], [1.70048, 4.577524, 8.489388], [4.616479, 4.014521, -0.000183], [-0.000178, 1.1e-05, 2.122312], [2.877316, 2.877011, 2.122312], [1.70048, 1.176544, 4.244485], [4.616479, 1.739501, 4.244807], [1.137521, 4.014544, 4.244441], [4.05352, 4.577501, 4.244763], [5.754178, 3.4e-05, 6.366936], [2.876684, 2.877034, 6.366936], [-0.0, 0.0, 0.0], [2.877, 2.877, 0.0], [-0.0, 2.3e-05, 4.244624], [2.877, 2.877023, 4.244624], [2.877011, 1.1e-05, 2.122312], [-9.6e-05, 2.877011, 2.122312], [2.876989, 3.4e-05, 6.366936], [9.6e-05, 2.877034, 6.366936]]}}, {"material": "YLuO₃", "is_an_ordered_model_of_an_alloy": false, "strains_along_the_cell_vectors_in_the_plane_percent": [0.0, 0.0], "principal_strains_in_the_plane_percent": [0.0, 0.0], "strain_along_the_growth_percent": 0.63, "mean_bonds_A": {"Lu–O": 2.209}, "warning": "The spin–orbit shift of a valence edge with Lu 4f in it is r²SCAN's, and is too large. In LaLuO₃ the DFT code gives 0.21 eV in r²SCAN, and 0.04 eV in the hybrid itself.", "mean_B_O_B_angles_degrees": {"in the plane": 136.9, "across the plane": 130.7}, "electronic_permittivity_r2scan": 4.14, "share_of_exact_exchange": 0.242, "orbitals_of_the_edges_r2scan": {"valence": {"O 2p": 0.752, "Lu 5p": 0.006, "Lu 4f": 0.241}, "conduction": {"O 2s": 0.219, "O 2p": 0.021, "Lu 5s": 0.011, "Lu 6s": 0.179, "Lu 5d": 0.042, "Y 4s": 0.012, "Y 5s": 0.337, "Y 4d": 0.179}}, "gap_eV": {"r²SCAN": 4.754, "HSE06": 5.878, "dielectric-dependent hybrid": 6.524, "that hybrid with spin–orbit coupling": 6.357}, "structure_before_relaxing_A": {"symbols": ["O", "O", "O", "O", "O", "O", "O", "O", "O", "O", "O", "O", "Lu", "Lu", "Lu", "Lu", "Y", "Y", "Y", "Y"], "cell": [[5.754, 0.0, 0.0], [0.0, 5.754, 0.0], [0.0, 0.0, 8.137]], "positions": [[1.29465, 1.58235, -0.203435], [4.17165, 1.29465, 0.203435], [1.58235, 4.45935, -0.203435], [4.45935, 4.17165, 0.203435], [0.287686, 0.0, 2.03425], [2.589314, 2.877, 2.03425], [1.29465, 1.58235, 4.271935], [4.17165, 1.29465, 3.865065], [1.58235, 4.45935, 4.271935], [4.45935, 4.17165, 3.865065], [-0.287686, 0.0, 6.10275], [3.164686, 2.877, 6.10275], [0.0, 0.0, 0.0], [2.877, 2.877, 0.0], [0.0, 0.0, 4.0685], [2.877, 2.877, 4.0685], [2.877, 0.0, 2.03425], [0.0, 2.877, 2.03425], [2.877, 0.0, 6.10275], [0.0, 2.877, 6.10275]]}, "structure_after_relaxing_A": {"symbols": ["O", "O", "O", "O", "O", "O", "O", "O", "O", "O", "O", "O", "Lu", "Lu", "Lu", "Lu", "Y", "Y", "Y", "Y"], "cell": [[5.754, 0.0, 0.0], [0.0, 5.754, 0.0], [0.0, 0.0, 8.188129]], "positions": [[1.07501, 1.805122, 7.572937], [3.95201, 1.071878, 0.615192], [1.80199, 4.682122, 7.572937], [4.67899, 3.948878, 0.615192], [0.831812, 0.434694, 2.047032], [2.045188, 3.311694, 2.047032], [1.07501, 1.805122, 4.709257], [3.95201, 1.071878, 3.478872], [1.80199, 4.682122, 4.709257], [4.67899, 3.948878, 3.478872], [4.922188, -0.434694, 6.141097], [3.708812, 2.442306, 6.141097], [0.0, -0.0, -0.0], [2.877, 2.877, -0.0], [-0.0, -0.0, 4.094065], [2.877, 2.877, 4.094065], [2.959357, -0.292534, 2.047032], [-0.082357, 2.584466, 2.047032], [2.794643, 0.292534, 6.141097], [0.082357, 3.169534, 6.141097]]}}], "superlattice": {"thicknesses_A": {"Ba₀.₅Sr₀.₅ZrO₃": 23.3, "YLuO₃": 26.6}, "atoms_held": [1, 3, 6, 8, 11, 14, 17, 20, 23, 26, 29, 31, 34, 36, 39, 42, 45, 48, 51, 53, 56, 59, 63, 66, 70, 73, 76, 79, 82, 85, 89, 92, 95, 98, 102, 105, 108, 111, 115, 118], "structure_before_relaxing_A": {"symbols": ["O", "O", "O", "O", "O", "O", "O", "O", "O", "O", "O", "O", "O", "O", "O", "O", "O", "O", "O", "O", "O", "O", "O", "O", "O", "O", "O", "O", "O", "O", "O", "O", "O", "Zr", "Zr", "Zr", "Zr", "Zr", "Zr", "Zr", "Zr", "Zr", "Zr", "Zr", "Ba", "Ba", "Ba", "Sr", "Sr", "Sr", "Ba", "Ba", "Sr", "Sr", "Sr", "O", "O", "O", "O", "O", "O", "O", "O", "O", "O", "O", "O", "O", "O", "O", "O", "O", "O", "O", "O", "O", "O", "O", "O", "O", "O", "O", "O", "O", "O", "O", "O", "O", "O", "O", "O", "O", "O", "O", "Lu", "Lu", "Lu", "Lu", "Lu", "Lu", "Lu", "Lu", "Lu", "Lu", "Lu", "Lu", "Lu", "Y", "Y", "Y", "Y", "Y", "Y", "Y", "Y", "Y", "Y", "Y", "Y", "Y"], "cell": [[5.754, 0.0, 0.0], [0.0, 5.754, 0.0], [0.0, 0.000124, 49.956854]], "positions": [[1.137521, 1.739479, 0.000182], [1.137521, 1.739524, 8.489431], [1.137521, 1.739569, 16.97868], [4.05352, 1.176566, 8.48911], [4.05352, 1.176611, 16.978359], [1.70048, 4.577479, 0.000139], [1.70048, 4.577524, 8.489388], [1.70048, 4.577569, 16.978637], [4.616479, 4.014566, 8.489066], [4.616479, 4.014611, 16.978315], [5.753822, 1.1e-05, 2.122312], [5.753822, 5.6e-05, 10.611561], [5.753822, 0.000101, 19.10081], [2.877316, 2.877011, 2.122312], [2.877316, 2.877056, 10.611561], [2.877316, 2.877101, 19.10081], [1.70048, 1.176544, 4.244485], [1.70048, 1.176589, 12.733734], [1.70048, 1.176634, 21.222983], [4.616479, 1.739501, 4.244807], [4.616479, 1.739546, 12.734056], [4.616479, 1.739591, 21.223305], [1.137521, 4.014544, 4.244441], [1.137521, 4.014589, 12.73369], [1.137521, 4.014634, 21.222939], [4.05352, 4.577501, 4.244763], [4.05352, 4.577546, 12.734012], [4.05352, 4.577591, 21.223261], [0.000178, 3.4e-05, 6.366936], [0.000178, 7.9e-05, 14.856185], [2.876684, 2.877034, 6.366936], [2.876684, 2.877079, 14.856185], [2.876684, 2.877124, 23.345434], [-0.0, -0.0, 0.0], [-0.0, 4.5e-05, 8.489249], [-0.0, 9e-05, 16.978498], [2.877, 2.877045, 8.489249], [2.877, 2.87709, 16.978498], [-0.0, 2.3e-05, 4.244624], [-0.0, 6.8e-05, 12.733873], [-0.0, 0.000113, 21.223122], [2.877, 2.877023, 4.244624], [2.877, 2.877068, 12.733873], [2.877, 2.877113, 21.223122], [2.877011, 1.1e-05, 2.122312], [2.877011, 5.6e-05, 10.611561], [2.877011, 0.000101, 19.10081], [5.753904, 2.877011, 2.122312], [5.753904, 2.877056, 10.611561], [5.753904, 2.877101, 19.10081], [2.876989, 3.4e-05, 6.366936], [2.876989, 7.9e-05, 14.856185], [9.6e-05, 2.877034, 6.366936], [9.6e-05, 2.877079, 14.856185], [9.6e-05, 2.877124, 23.345434], [1.07501, 1.805246, 24.777275], [1.07501, 1.805246, 32.965404], [1.07501, 1.805246, 41.153533], [3.95201, 1.072002, 26.007659], [3.95201, 1.072002, 34.195788], [3.95201, 1.072002, 42.383917], [3.95201, 1.071878, 0.615192], [1.80199, 4.682246, 24.777275], [1.80199, 4.682246, 32.965404], [1.80199, 4.682246, 41.153533], [4.67899, 3.949002, 26.007659], [4.67899, 3.949002, 34.195788], [4.67899, 3.949002, 42.383917], [4.67899, 3.948878, 0.615192], [0.831812, 0.434818, 27.439499], [0.831812, 0.434818, 35.627628], [0.831812, 0.434818, 43.815757], [2.045188, 3.311818, 27.439499], [2.045188, 3.311818, 35.627628], [2.045188, 3.311818, 43.815757], [1.07501, 1.805246, 30.101724], [1.07501, 1.805246, 38.289853], [1.07501, 1.805246, 46.477982], [3.95201, 1.072002, 28.871339], [3.95201, 1.072002, 37.059468], [3.95201, 1.072002, 45.247597], [1.80199, 4.682246, 30.101724], [1.80199, 4.682246, 38.289853], [1.80199, 4.682246, 46.477982], [4.67899, 3.949002, 28.871339], [4.67899, 3.949002, 37.059468], [4.67899, 3.949002, 45.247597], [4.922188, 5.31943, 23.345435], [4.922188, 5.31943, 31.533564], [4.922188, 5.31943, 39.721693], [4.922188, 5.31943, 47.909822], [3.708812, 2.44243, 31.533564], [3.708812, 2.44243, 39.721693], [3.708812, 2.44243, 47.909822], [-0.0, 0.000124, 25.392467], [-0.0, 0.000124, 33.580596], [-0.0, 0.000124, 41.768725], [2.877, 2.877124, 25.392467], [2.877, 2.877124, 33.580596], [2.877, 2.877124, 41.768725], [2.877, 2.877, -0.0], [-0.0, 0.000124, 29.486532], [-0.0, 0.000124, 37.674661], [-0.0, 0.000124, 45.86279], [2.877, 2.877124, 29.486532], [2.877, 2.877124, 37.674661], [2.877, 2.877124, 45.86279], [2.959357, 5.46159, 27.439499], [2.959357, 5.46159, 35.627628], [2.959357, 5.46159, 43.815757], [5.671643, 2.58459, 27.439499], [5.671643, 2.58459, 35.627628], [5.671643, 2.58459, 43.815757], [2.794643, 0.292658, 23.345435], [2.794643, 0.292658, 31.533564], [2.794643, 0.292658, 39.721693], [2.794643, 0.292658, 47.909822], [0.082357, 3.169658, 31.533564], [0.082357, 3.169658, 39.721693], [0.082357, 3.169658, 47.909822]]}, "structure_after_relaxing_A": {"symbols": ["O", "O", "O", "O", "O", "O", "O", "O", "O", "O", "O", "O", "O", "O", "O", "O", "O", "O", "O", "O", "O", "O", "O", "O", "O", "O", "O", "O", "O", "O", "O", "O", "O", "Zr", "Zr", "Zr", "Zr", "Zr", "Zr", "Zr", "Zr", "Zr", "Zr", "Zr", "Ba", "Ba", "Ba", "Sr", "Sr", "Sr", "Ba", "Ba", "Sr", "Sr", "Sr", "O", "O", "O", "O", "O", "O", "O", "O", "O", "O", "O", "O", "O", "O", "O", "O", "O", "O", "O", "O", "O", "O", "O", "O", "O", "O", "O", "O", "O", "O", "O", "O", "O", "O", "O", "O", "O", "O", "O", "Lu", "Lu", "Lu", "Lu", "Lu", "Lu", "Lu", "Lu", "Lu", "Lu", "Lu", "Lu", "Lu", "Y", "Y", "Y", "Y", "Y", "Y", "Y", "Y", "Y", "Y", "Y", "Y", "Y"], "cell": [[5.754, 0.0, 0.0], [0.0, 5.754, 0.0], [0.0, 0.000124, 49.956854]], "positions": [[1.14527, 1.627724, -0.492857], [1.137521, 1.739524, 8.489431], [1.126027, 1.730721, 16.958157], [4.05352, 1.176566, 8.48911], [4.054649, 1.185861, 17.028437], [1.702836, 4.603653, -0.53585], [1.70048, 4.577524, 8.489388], [1.693906, 4.578369, 16.954044], [4.616479, 4.014566, 8.489066], [4.592532, 4.01819, 16.976532], [5.873405, 0.090622, 2.096437], [5.753822, 5.6e-05, 10.611561], [5.781838, -0.11513, 19.107624], [2.653124, 2.86405, 2.153049], [2.877316, 2.877056, 10.611561], [2.728323, 2.879374, 19.109307], [1.674654, 1.169254, 4.310202], [1.70048, 1.176589, 12.733734], [1.737622, 1.056218, 21.490365], [4.574792, 1.696127, 4.228887], [4.616479, 1.739546, 12.734056], [4.605949, 1.736499, 20.935206], [1.127604, 4.013649, 4.332247], [1.137521, 4.014589, 12.73369], [1.064051, 3.958126, 21.255882], [4.071695, 4.534825, 4.183859], [4.05352, 4.577546, 12.734012], [3.893648, 4.644851, 21.368191], [-0.0377, 0.012567, 6.369163], [0.000178, 7.9e-05, 14.856185], [2.911749, 2.87909, 6.376067], [2.876684, 2.877079, 14.856185], [3.187526, 2.508871, 23.255231], [-0.08945, -0.02457, -0.047388], [0.0, 4.5e-05, 8.489249], [-0.004859, -0.005063, 16.981006], [2.877, 2.877045, 8.489249], [2.860579, 2.877481, 16.981465], [-0.005667, -0.018583, 4.249504], [0.0, 6.8e-05, 12.733873], [-0.024196, 0.007834, 21.243799], [2.858045, 2.855019, 4.240034], [2.877, 2.877068, 12.733873], [2.855564, 2.88214, 21.245336], [2.829567, -0.053339, 2.148961], [2.877011, 5.6e-05, 10.611561], [2.868449, 0.012811, 19.135948], [5.817683, 2.801067, 2.257198], [5.753904, 2.877056, 10.611561], [5.776003, 2.918472, 19.032039], [2.878428, -0.018604, 6.367715], [2.876989, 7.9e-05, 14.856185], [-0.022944, 2.849423, 6.384771], [9.6e-05, 2.877079, 14.856185], [-0.085969, 2.961542, 23.279572], [0.829093, 2.008905, 25.20871], [1.07501, 1.805246, 32.965404], [1.075752, 1.807012, 41.152102], [3.856641, 1.010482, 25.660852], [3.95201, 1.072002, 34.195788], [3.994407, 1.106126, 42.39519], [3.889643, 0.908267, 0.102733], [1.89493, 4.774252, 24.644724], [1.80199, 4.682246, 32.965404], [1.802485, 4.679365, 41.143208], [4.574905, 4.040807, 25.931847], [4.67899, 3.949002, 34.195788], [4.650343, 3.982014, 42.386868], [4.900218, 3.819537, 0.255992], [0.911928, 0.415429, 27.437538], [0.831812, 0.434818, 35.627628], [0.890213, 0.45386, 43.827411], [2.040667, 3.391289, 27.443893], [2.045188, 3.311818, 35.627628], [2.013691, 3.328482, 43.821987], [1.180403, 1.773344, 30.141], [1.07501, 1.805246, 38.289853], [1.162434, 1.736491, 46.622694], [4.101995, 1.216872, 28.634708], [3.95201, 1.072002, 37.059468], [4.045685, 1.130068, 45.205984], [1.776819, 4.647921, 30.156838], [1.80199, 4.682246, 38.289853], [1.797722, 4.638574, 46.573079], [4.647507, 4.065793, 28.751682], [4.67899, 3.949002, 37.059468], [4.638686, 4.013197, 45.195913], [5.295093, 5.826413, 23.263515], [4.916964, 5.331704, 31.508225], [4.922188, 5.31943, 39.721693], [4.997767, 5.342816, 47.915479], [3.753047, 2.442873, 31.505684], [3.708812, 2.44243, 39.721693], [3.727325, 2.491216, 47.861065], [0.131215, -0.007461, 25.410641], [0.0, 0.000124, 33.580596], [0.025728, 0.000687, 41.775653], [2.755532, 2.885553, 25.411966], [2.877, 2.877124, 33.580596], [2.861423, 2.879275, 41.776356], [2.991031, 2.896854, -0.037401], [0.043633, 0.032921, 29.446646], [0.0, 0.000124, 37.674661], [0.059998, -0.008616, 45.858002], [2.925157, 2.913413, 29.453192], [2.877, 2.877124, 37.674661], [2.872492, 2.878114, 45.859191], [3.087599, 5.473092, 27.327871], [2.959357, 5.46159, 35.627628], [3.035824, 5.457601, 43.819549], [5.69636, 2.612086, 27.314445], [5.671643, 2.58459, 35.627628], [5.623571, 2.580112, 43.79925], [3.082528, 0.243938, 23.32904], [2.774336, 0.306795, 31.546855], [2.794643, 0.292658, 39.721693], [2.790299, 0.326715, 47.989306], [0.138346, 3.190677, 31.513766], [0.082357, 3.169658, 39.721693], [0.118858, 3.152941, 48.022615]]}}, "run_times": ["r²SCAN relaxation of a strained layer in the DFT code, 4 runs (20 atoms): 38 to 124 s each on 16 vCPUs (AMD EPYC, Intel Xeon).", "r²SCAN bands and permittivity of a strained layer in the DFT code, 2 runs (20 atoms): 97 to 135 s each on 16 vCPUs (AMD EPYC, Intel Xeon).", "r²SCAN, HSE06, dielectric-dependent hybrid and spin–orbit levels of a strained layer in the DFT code, 2 runs (20 atoms): 179 to 225 s each on 16 vCPUs (Intel Xeon).", "r²SCAN relaxation of the superlattice (120 atoms): 448 s on 16 vCPUs (Intel Xeon)."]}